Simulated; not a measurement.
{"material": "amorphous SiO₂/largely crystalline HfO₂ with an oxide layer of 50% Dy and 50% Ga", "family": "dipole layers between amorphous silica and largely crystalline hafnia", "design": {"dopant": "Ga", "codopant": "Dy", "share": 50}, "added_cations_1e14_per_cm2": {"Dy": 3.63, "Ga": 3.63}, "method": "Learned potentials made this structure. NEP89 quenched the two films, and PET-MAD relaxed them, and then, with every mass set to 25 u, melted the middle of the stack at 5000 K, held it at 3200 K for 4.5 ps, cooled it to 1400 K in 9 ps and then to 100 K, and relaxed it. r²SCAN in our DFT code at 500 eV (PAW, Γ point, dipole correction) then relaxed it for up to 12 steps, towards 0.12 eV/Å. Atoms tagged 0 stayed where the potentials put them, and those tagged 2 moved as one body. The undoped stacks' and crystalline oxides' values were calculated beforehand in our DFT code, with the same PAW files. A threshold shift is the vacuum step of a blank, which is the same stack with a layer of HfO₂, less this stack's. The learned potential is poor for open 4f shells, so it melted Y in place of Dy, and only the DFT relaxation tells the two apart. There Dy is trivalent, with its 4f electrons held in the core, so their levels are left out of the gap.", "check_against_measurements": "This method missed its check: for six elements, differences between mean shifts were 0.32 V off, where 0.25 was allowed and predicting no change gives 0.44. That supports a large change's direction, and not its size. The other quantities are unchecked. Measured with Dy alone, in other stacks: about −0.25 V from a 1 nm cap, of which an unknown share reached the interface (Van Elshocht et al., Journal of Vacuum Science and Technology B 27, 209, 2009). No measured shift was compared for Ga.", "limits": "There is no silicon channel, gate metal or fixed charge, and the layer was put at the interface by hand. The potentials have no explicit long-range electrostatics. PET-MAD's energies favour large dipoles more than r²SCAN's do, so it probably exaggerates differences between layers. The slab's free faces can set its gap. The melt's height is fixed by an assumed volume for each oxide, which the added thickness mostly repeats.", "note": "This is one small glass. Its step scatters from glass to glass by 0.6 to 1.2 V, depending on the layer, so only the mean of many is a prediction. A state's shares are as our DFT code divides it among the atoms, and another division would give other shares.", "caution": "Some of these results are doubtful; see the notes after them.", "zero_of_the_shifts": "The blank only adds HfO₂ to HfO₂, which should shift nothing, yet its vacuum step lies 0.26 ± 0.05 V from that of the stack with no layer, for an unknown cause. So the zero of these shifts is unsure by about that much, and those from the blank were mostly more negative than the measured ones. This layer's mean shift is negative from the blank and positive from the stack with no layer, so the calculation doesn't show which way it moves a threshold.", "threshold_shift_of_all_cells_V": {"mean": -0.204, "standard_error": 0.069, "cells": 127, "mean_from_the_stack_with_no_layer": 0.061}, "r2SCAN": {"vacuum_step_hafnia_less_silica_eV": -2.195, "slab_gap_eV": 3.779, "highest_filled_state_shares": {"O": 0.94, "Si": 0.01, "Hf": 0.01, "Dy": 0.03, "Ga": 0.01}, "lowest_empty_state_shares": {"O": 0.39, "Si": 0.0, "Hf": 0.61, "Dy": 0.0, "Ga": 0.0}, "threshold_shift_V": 0.365, "largest_force_left_eV_per_angstrom": 0.479, "dopants": {"Dy": {"effective_coordination_number": 5.08, "oxygen_bond_angstrom": 2.25, "share_of_its_oxygens_on_Si": 0.28, "share_of_its_oxygens_on_Hf": 0.67}, "Ga": {"effective_coordination_number": 4.09, "oxygen_bond_angstrom": 1.87, "share_of_its_oxygens_on_Si": 0.64, "share_of_its_oxygens_on_Hf": 0.29}}, "Si_O_Si_bridges": 40, "oxygens_on_one_Si": 16, "O_O_bonds": 0}, "structure_from_the_learned_potentials": {"cell_angstrom": [10.5, 10.5, 29.0], "elements": "O O Si O O Si O O O O Si Si O Si O O Si Si Si O Si O O O Si Si O O O O Si Si O O O O Si O O O O O Si O Si Si O Si O O O O Si O O O O O O O O Si O Si Si Si O O Si O O O O O Hf O O O O O O Hf Hf Hf Hf O Hf Hf O O O O O O O Hf O Hf O O O O O O Hf O Hf Hf O O Hf O Hf O O O O O Hf Hf Hf O O Hf O O O Hf O O O Hf Hf O O Hf O O O O Hf Hf O O O Dy O O O O O Dy Ga O Ga Ga O O Dy O Dy O Ga O", "tags": "10011100110111100111001010010100011010000001010000110001011001111111010121122121211112211111222221211221122211222122111111112222111221221211222211111111111111111111", "positions_angstrom": [[10.016, 5.004, 11.417], [4.109, 6.675, 7.555], [1.584, 4.051, 8.078], [9.316, 8.029, 11.504], [7.446, 5.455, 11.055], [0.948, 4.176, 11.168], [2.352, 7.379, 5.802], [8.678, 5.124, 7.695], [3.402, 2.912, 12.652], [8.719, 3.464, 9.767], [1.629, 8.667, 6.522], [8.545, 4.274, 11.161], [10.42, 9.776, 9.781], [1.433, 9.22, 9.588], [6.362, 8.789, 12.233], [1.655, 8.47, 8.149], [7.398, 9.168, 8.611], [3.193, 1.28, 16.361], [9.227, 9.436, 10.832], [5.967, 5.997, 16.365], [3.836, 0.393, 6.38], [2.869, 3.189, 7.61], [4.684, 9.507, 10.23], [0.127, 3.354, 7.914], [5.017, 8.406, 11.447], [7.943, 5.652, 6.331], [7.91, 9.407, 5.511], [1.797, 8.238, 10.82], [6.96, 10.434, 7.691], [3.855, 0.567, 15.101], [5.672, 6.67, 7.975], [6.789, 10.482, 6.07], [5.194, 10.15, 5.83], [2.328, 0.066, 9.709], [1.594, 1.195, 16.527], [5.534, 3.272, 6.736], [2.175, 8.738, 12.367], [0.074, 8.82, 6.034], [6.182, 8.06, 8.67], [6.534, 6.389, 6.644], [7.602, 4.289, 5.459], [2.514, 9.981, 6.128], [3.943, 3.288, 6.381], [4.408, 1.603, 10.538], [9.007, 8.393, 6.237], [4.754, 2.569, 11.819], [3.984, 0.674, 7.986], [2.973, 6.073, 6.549], [8.116, 2.613, 7.362], [3.692, 1.853, 5.626], [0.712, 2.621, 11.496], [1.622, 4.354, 9.706], [9.042, 3.619, 8.21], [3.614, 4.779, 5.727], [7.008, 1.477, 5.426], [5.121, 6.802, 10.996], [8.846, 6.849, 5.684], [1.479, 3.269, 14.352], [8.221, 3.236, 12.305], [8.65, 8.45, 7.835], [5.913, 5.393, 8.943], [3.923, 0.336, 9.616], [9.386, 0.168, 12.01], [8.99, 0.111, 13.663], [2.585, 4.045, 13.447], [5.885, 5.418, 10.591], [1.924, 10.347, 12.445], [1.845, 4.939, 12.312], [7.038, 2.917, 6.196], [7.842, 9.72, 10.038], [1.665, 5.462, 7.3], [5.7, 1.874, 12.977], [0.471, 6.02, 23.568], [7.687, 0.947, 14.125], [3.124, 4.317, 19.178], [8.111, 7.762, 21.559], [5.391, 0.766, 21.754], [6.514, 0.194, 18.702], [8.156, 2.51, 23.513], [1.356, 9.81, 19.47], [0.466, 2.52, 23.573], [5.356, 6.404, 18.217], [2.789, 8.066, 19.343], [0.229, 2.524, 15.599], [4.786, 4.452, 15.863], [0.464, 9.523, 23.574], [6.863, 4.261, 23.141], [8.208, 7.51, 19.404], [3.776, 0.582, 17.812], [10.245, 6.075, 15.311], [5.604, 4.142, 18.283], [8.978, 3.302, 15.078], [8.111, 4.259, 21.555], [8.155, 9.506, 23.519], [5.39, 4.266, 21.751], [1.613, 7.772, 23.145], [0.141, 0.768, 21.757], [2.598, 0.908, 19.529], [2.861, 7.777, 21.558], [4.099, 2.427, 19.814], [6.762, 7.946, 18.102], [8.111, 0.758, 21.561], [5.39, 7.769, 21.753], [9.384, 2.626, 19.916], [5.483, 1.997, 18.155], [0.138, 7.771, 21.758], [4.275, 2.517, 22.04], [6.862, 7.762, 23.144], [8.595, 4.4, 17.931], [1.639, 2.756, 19.279], [1.611, 0.771, 23.148], [8.16, 6.006, 23.514], [9.526, 2.515, 22.042], [3.861, 9.632, 19.981], [5.714, 2.514, 23.568], [2.907, 9.522, 23.518], [6.895, 2.393, 19.573], [3.492, 5.326, 17.378], [7.489, 4.281, 19.548], [10.46, 9.342, 18.081], [10.471, 4.095, 18.922], [1.45, 5.469, 19.042], [6.686, 6.094, 19.758], [8.266, 0.844, 19.367], [2.862, 4.269, 21.555], [2.912, 6.021, 23.509], [2.909, 2.524, 23.516], [9.528, 6.015, 22.042], [1.554, 8.062, 17.668], [3.45, 4.948, 14.482], [3.939, 6.128, 19.867], [9.524, 9.518, 22.045], [6.86, 0.761, 23.145], [6.064, 9.342, 14.973], [5.718, 6.015, 23.565], [4.279, 6.018, 22.036], [9.305, 5.777, 19.942], [0.14, 4.266, 21.757], [10.314, 0.981, 14.122], [9.137, 9.428, 19.835], [1.616, 4.268, 23.143], [4.274, 9.518, 22.043], [5.713, 9.514, 23.571], [2.861, 0.775, 21.561], [1.347, 7.922, 13.458], [5.595, 9.516, 17.097], [6.395, 3.837, 14.913], [0.561, 3.946, 17.022], [9.444, 7.689, 17.87], [8.845, 9.081, 14.088], [3.777, 8.487, 12.492], [1.382, 6.102, 16.62], [5.688, 0.666, 14.541], [3.831, 2.779, 16.728], [0.674, 1.08, 12.363], [7.082, 8.285, 13.829], [7.79, 6.639, 14.079], [5.287, 4.015, 11.213], [9.954, 6.957, 13.24], [9.462, 0.555, 17.763], [8.192, 5.309, 15.757], [6.054, 1.273, 16.386], [7.526, 2.808, 13.89], [4.161, 7.995, 17.914]]}, "structure_after_r2SCAN": {"cell_angstrom": [10.5, 10.5, 29.0], "elements": "O O Si O O Si O O O O Si Si O Si O O Si Si Si O Si O O O Si Si O O O O Si Si O O O O Si O O O O O Si O Si Si O Si O O O O Si O O O O O O O O Si O Si Si Si O O Si O O O O O Hf O O O O O O Hf Hf Hf Hf O Hf Hf O O O O O O O Hf O Hf O O O O O O Hf O Hf Hf O O Hf O Hf O O O O O Hf Hf Hf O O Hf O O O Hf O O O Hf Hf O O Hf O O O O Hf Hf O O O Dy O O O O O Dy Ga O Ga Ga O O Dy O Dy O Ga O", "tags": "10011100110111100111001010010100011010000001010000110001011001111111010121122121211112211111222221211221122211222122111111112222111221221211222211111111111111111111", "positions_angstrom": [[9.99, 5.033, 11.174], [4.109, 6.675, 7.555], [1.584, 4.051, 8.078], [9.292, 8.135, 11.379], [7.434, 5.483, 11.01], [0.884, 4.118, 11.078], [2.352, 7.379, 5.802], [8.678, 5.124, 7.695], [3.418, 2.988, 12.538], [8.632, 3.406, 9.737], [1.629, 8.667, 6.522], [8.508, 4.286, 11.076], [10.423, 9.809, 9.667], [1.418, 9.226, 9.584], [6.401, 8.812, 12.038], [1.655, 8.47, 8.149], [7.398, 9.168, 8.611], [3.288, 1.403, 16.005], [9.254, 9.572, 10.751], [6.007, 6.259, 15.81], [3.836, 0.393, 6.38], [2.869, 3.189, 7.61], [4.655, 9.509, 10.173], [0.127, 3.354, 7.914], [5.014, 8.417, 11.37], [7.943, 5.652, 6.331], [7.91, 9.407, 5.511], [1.728, 8.268, 10.886], [6.96, 10.434, 7.691], [3.848, 0.592, 14.766], [5.672, 6.67, 7.975], [6.789, 10.482, 6.07], [5.194, 10.15, 5.83], [2.321, 0.056, 9.745], [1.749, 1.159, 16.515], [5.534, 3.272, 6.736], [2.217, 8.759, 12.41], [0.074, 8.82, 6.034], [6.182, 8.06, 8.67], [6.534, 6.389, 6.644], [7.602, 4.289, 5.459], [2.514, 9.981, 6.128], [3.943, 3.288, 6.381], [4.355, 1.646, 10.435], [9.007, 8.393, 6.237], [4.735, 2.617, 11.672], [3.984, 0.674, 7.986], [2.973, 6.073, 6.549], [8.116, 2.613, 7.362], [3.692, 1.853, 5.626], [0.678, 2.564, 11.399], [1.674, 4.343, 9.697], [9.042, 3.619, 8.21], [3.614, 4.779, 5.727], [7.008, 1.477, 5.426], [5.066, 6.801, 10.973], [8.846, 6.849, 5.684], [1.455, 2.806, 14.109], [8.356, 3.342, 12.315], [8.65, 8.45, 7.835], [5.913, 5.393, 8.943], [3.899, 0.336, 9.581], [9.488, 0.222, 11.952], [9.024, 0.088, 13.544], [2.42, 3.909, 13.386], [5.874, 5.453, 10.563], [1.888, 10.325, 12.582], [1.619, 4.867, 12.338], [7.038, 2.917, 6.196], [7.85, 9.835, 9.991], [1.665, 5.462, 7.3], [5.717, 1.886, 12.741], [0.603, 6.366, 23.008], [7.688, 0.921, 13.852], [3.169, 4.646, 18.734], [8.243, 8.107, 21.0], [5.523, 1.112, 21.195], [6.764, 0.496, 18.167], [8.288, 2.855, 22.954], [1.474, 10.04, 18.957], [0.598, 2.866, 23.013], [5.481, 6.678, 17.692], [2.858, 8.307, 18.788], [0.09, 2.465, 15.681], [4.824, 4.654, 15.497], [0.596, 9.869, 23.015], [6.996, 4.607, 22.581], [8.376, 7.89, 18.827], [4.018, 0.816, 17.418], [10.314, 6.014, 14.859], [5.833, 4.367, 17.589], [8.915, 3.22, 15.014], [8.244, 4.604, 20.996], [8.288, 9.852, 22.96], [5.523, 4.612, 21.191], [1.745, 8.117, 22.586], [0.273, 1.114, 21.197], [2.68, 1.204, 18.966], [2.993, 8.123, 20.999], [4.216, 2.749, 19.261], [6.869, 8.215, 17.58], [8.243, 1.104, 21.001], [5.523, 8.115, 21.193], [9.492, 3.028, 19.364], [5.63, 2.261, 17.666], [0.271, 8.116, 21.199], [4.408, 2.862, 21.48], [6.994, 8.107, 22.584], [8.77, 4.773, 17.432], [1.722, 3.078, 18.878], [1.743, 1.117, 22.589], [8.293, 6.351, 22.954], [9.659, 2.861, 21.483], [3.963, 9.892, 19.441], [5.847, 2.86, 23.008], [3.039, 9.868, 22.959], [7.016, 2.696, 19.093], [3.603, 5.595, 16.952], [7.642, 4.579, 19.006], [10.728, 9.737, 17.406], [10.646, 4.532, 18.43], [1.602, 5.846, 18.731], [6.851, 6.379, 19.193], [8.45, 1.208, 18.837], [2.994, 4.615, 20.995], [3.044, 6.367, 22.95], [3.041, 2.87, 22.957], [9.661, 6.361, 21.482], [1.672, 8.344, 17.038], [3.118, 4.984, 14.392], [4.125, 6.422, 19.361], [9.657, 9.864, 21.486], [6.992, 1.107, 22.586], [6.069, 9.368, 14.648], [5.85, 6.36, 23.005], [4.411, 6.364, 21.477], [9.459, 6.189, 19.389], [0.273, 4.612, 21.197], [10.302, 0.886, 14.2], [9.3, 9.84, 19.268], [1.748, 4.614, 22.584], [4.406, 9.864, 21.484], [5.846, 9.86, 23.012], [2.994, 1.121, 21.002], [1.487, 7.802, 13.522], [5.656, 9.764, 16.717], [6.392, 4.008, 14.51], [0.757, 4.094, 16.598], [9.544, 8.214, 17.278], [8.88, 9.079, 14.007], [3.815, 8.521, 12.471], [1.683, 6.572, 15.544], [5.677, 0.646, 14.158], [3.852, 2.941, 16.25], [0.842, 1.258, 12.624], [7.186, 8.293, 13.591], [7.938, 6.647, 13.618], [5.288, 4.049, 11.135], [10.033, 6.806, 12.807], [9.688, 1.101, 17.143], [8.218, 5.365, 15.314], [6.104, 1.487, 15.88], [7.502, 2.76, 13.772], [4.243, 8.222, 17.39]]}, "notes_on_the_results": {"known_limit": "Where our DFT code holds a lanthanide's 4f shell in the core, it uses pslibrary's PAW files with an added f projector. That projector was set by agreement with VASP, so a repeat in VASP isn't wholly independent. "}, "run_times": ["melt and quench of 2 cells with the learned potential PET-MAD, 64 runs (164 atoms): 2,379 to 7,115 s each on 4 vCPUs (AMD EPYC, Intel Xeon).", "r²SCAN relaxation in our DFT code, 128 runs (164 atoms): 133 to 1,207 s each on 16 vCPUs (AMD EPYC, Intel Xeon).", "HSE06 single point in our DFT code, 4 runs (164 atoms): 446 to 975 s each on 16 vCPUs (AMD EPYC, Intel Xeon)."]}